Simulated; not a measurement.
{"what": "The least recoil energy that knocks O off a surface, as in sputtering and in the ion step of plasma atomic layer etching", "surface": "a monolayer of MoS₂, then modified (added O: 16 in the cell, or 11.5 per nm²)", "kick": "It's given to the O atom, and not to the ligands that hang on it, along the outward normal.", "series": "Other records change the material, its ending, the modifier, its coverage, the kicked atoms or the angle.", "method": "Born–Oppenheimer molecular dynamics in plane-wave PAW DFT, with r²SCAN in VASP, a cutoff of 400 eV and no dipole correction. It has Γ alone, Gaussian smearing of 0.08 eV, whose free energy it follows, and the PAW files Mo, O and S.", "search": "The kicked atoms are given one common velocity, and the rest start still, at 0 K. Velocity Verlet moves them on VASP's forces, with no thermostat and a time step that keeps each move under about 0.1 Å. As bonds stretch, the electrons are solved again from spin-polarised starts, and a lower state is taken. A trial near the threshold then goes back to about where that state became the lower. The energy that it still gains is added to the outward motion of the kicked atoms and their ligands. A trial ends once the leading atom has turned back, or has come clear, with whatever it carries, by 2.5 Å more than the covalent radii's sum and at least 4 Å, or by 0.8 Å less once it's over the whole slab and pulled by under 0.2 eV/Å. One that does neither in 1.6 ps or 700 steps, or that nears the slab's next image, counts as not leaving. One that is clear counts as leaving if it has energy to spare. That is its kinetic energy along the normal, less the binding that remains and the numerical drift of the total energy, of which a hot molecule, or one with atoms that weren't kicked, is charged only its rise's share. The binding comes from the slab and the fragment calculated apart, each neutral and as it stands. Kicks are tried until one that takes it off and one that doesn't lie within 6%. That assumes that a stronger kick never does less, which can fail where the atom runs into others or can take them with it. Where that seemed likely, a weaker kick was tried too.", "limits": "This is one site and one direction, and counts only the first flight. What leaves is taken to be neutral, and the electrons stay in their lowest state that was found. Their total spin is free to change, which a real flight may be too quick for, and would then cost more. There are no vibrations, which would spread the threshold, and no spin–orbit coupling, which would lower it for a heavy open-shell atom. It isn't the ion energy at which sputtering begins, since an ion passes on only part of its energy, and that has to be turned outwards.", "check_against_measurements": "Three thresholds in r²SCAN were checked against electron-beam damage. A threshold's largest part is the energy to free an atom, which was checked by 24 elements' cohesive energies, without zero-point or spin–orbit terms. In r²SCAN those are a mean of 0.36 eV (6%) off, and the differences between elements 0.51 eV (25%), of which 94% have the right sign. The three thresholds meet the marks that were set beforehand, and those differences miss theirs, of 20%. Neither check has a surface of this sort, so it's unchecked.", "slab": "Mo₁₆O₁₆S₃₂, over 140 Å². The sheet has the bulk crystal's lattice, and hangs free. The modified layer is the lowest, in r²SCAN+rVV10 in our DFT code, of those that learned potentials proposed after 32,330 trial structures. A plasma leaves a layer that is less ordered, and often thicker. Its lattice is r²SCAN+rVV10's, from our DFT code. Its free atoms were relaxed in r²SCAN in VASP, to a largest force of 0.04 eV/Å.", "threshold_in_r²SCAN": {"eV": 8.18, "between_eV": [7.969, 8.407], "found": "where the spare energy vanishes, by interpolation", "the_O_leaves_just_above_it_as": "O₃S"}, "the_kicked_atoms": {"about": "In r²SCAN, before the kick. Bonds are judged by distance, up to 1.25 times the covalent radii's sum, but none is counted between a compound's cations, and only one for an H on a non-metal. Bader's charges scatter by about 0.1 e between like atoms.", "kicked_mass_Da": 16.0, "depth_of_the_O_under_the_highest_atom_Å": 1.4, "bonds_to_the_rest_Å": {"O–S": [1.65, 1.66]}, "Bader_charges_e": {"the_kicked_O": -1.18, "mean_of_the_atoms_that_hold_it": {"S": 2.86}}, "the_slab's_gap_on_these_k_points_eV": 0.12, "the_slab's_moment_μB": 1.72}, "frozen_removal_energy": {"about": "The energy to take the kicked atoms far away with every atom frozen, theirs and the slab's, as single points on the r²SCAN structure. The slab and the free atoms are each neutral, and each the lowest that a few starting spins led to. The other methods start from r²SCAN's electronic states, and only rVV10 has long-range dispersion. Nothing relaxes, so it's more than a desorption energy.", "eV": {"r²SCAN": 5.79, "r²SCAN+rVV10": 5.86, "PBEsol": 6.48, "RPBE": 5.43, "HSE06": 5.8}, "the_methods": "agree that it costs energy", "spread_eV": 1.05, "spread_%_of_r²SCAN's": 18.1, "moments_in_r²SCAN_μB": {"free O": 2, "the slab that is left": 2.0}}, "trials_in_r²SCAN": [{"kick_eV": 7.969, "outcome": "O₃S comes clear, but would fall back", "after_fs": 430, "steps_calculated": 187, "highest_rise_of_its_centre_with_any_ligands_still_near_it_Å": 3.66, "binding_that_remains_eV": 0.1, "spare_eV": -0.13, "drift_of_the_total_energy_%_of_the_kick": 8.4}, {"kick_eV": 8.407, "outcome": "O₃S leaves", "after_fs": 332, "steps_calculated": 153, "highest_rise_of_its_centre_with_any_ligands_still_near_it_Å": 3.01, "binding_that_remains_eV": 0.05, "spare_eV": 0.14, "drift_of_the_total_energy_%_of_the_kick": 5.6}], "the_slowest_flight_that_left": {"about": "In r²SCAN, after the kick of 8.407 eV. The rise, the kinetic energy and the pull are along the normal, for the centre of mass of the kicked atoms with any ligands that hung on them, less any that have broken away. Their moment is that within the PAW spheres, which hold only part of it. Rows are left out where a bonded atom had swung too far from the leading one to be counted.", "columns": ["fs", "rise_Å", "kinetic_energy_eV", "the_cell's_potential_energy_eV", "pull_back_eV_per_Å", "moment_μB"], "rows": [[28.38, 0.51, 0.27, 5.36, 3.97, 0.54], [76.53, 2.38, 0.15, 4.31, 1.43, 0.63], [79.01, 2.41, 4.37, 0.72, 0.63], [88.28, 2.52, 0.16, 3.33, -1.24, 0.24], [185.45, 3.01, 0.0, 5.35, 3.55, 0.01]], "as_O₃S_comes_clear": {"angle_from_the_normal_deg": 38, "kinetic_energy_of_its_sideways_motion_eV": 0.18, "kinetic_energy_of_its_rotation_and_vibration_eV": 1.6, "kinetic_energy_of_the_slab_eV": 1.23, "largest_move_of_an_atom_of_the_slab_Å": 2.88}}, "least_energy_of_a_particle_that_could_give_the_kick": {"about": "By the kinematics of one elastic head-on collision, from the r²SCAN threshold. They hold only for one direct hit from behind the atom, as by an electron that has crossed a thin foil, and aren't thresholds for a plasma's ions.", "an_ion_eV": {"He": 12.8, "Ne": 8.29, "Ar": 10.0, "Kr": 15.2, "Xe": 21.1}, "an_electron_keV": 56.5}, "tests_of_the_method": {"The frozen removal energy in r²SCAN on a shifted 2×2 mesh": {"eV": 5.79, "difference_eV": 0.0, "difference_%": 0.0}}, "structure": {"about": "In Å, with atoms counted from 0.", "cell": [[12.693, 0.0, 0.0], [-6.346, 10.992, 0.0], [0.0, 0.0, 22.1]], "symbols": ["S", "S", "S", "S", "S", "S", "S", "S", "S", "S", "S", "S", "S", "S", "S", "S", "Mo", "Mo", "Mo", "Mo", "Mo", "Mo", "Mo", "Mo", "Mo", "Mo", "Mo", "Mo", "Mo", "Mo", "Mo", "Mo", "S", "S", "S", "S", "S", "S", "S", "S", "S", "S", "S", "S", "S", "S", "S", "S", "O", "O", "O", "O", "O", "O", "O", "O", "O", "O", "O", "O", "O", "O", "O", "O"], "positions": [[1.565, 0.897, 1.93], [0.018, 3.726, 1.989], [-1.776, 6.291, 1.707], [-3.11, 9.162, 1.966], [4.772, 0.874, 1.979], [3.162, 3.666, 1.962], [1.503, 6.432, 2.12], [-0.018, 9.002, 2.252], [7.931, 0.825, 2.04], [6.334, 3.628, 1.93], [4.732, 6.43, 1.972], [3.109, 9.141, 2.061], [11.096, 0.893, 1.973], [9.501, 3.598, 1.943], [7.882, 6.41, 1.907], [6.33, 9.167, 1.822], [-0.002, 1.842, 3.514], [-1.67, 4.665, 3.45], [-3.146, 7.231, 3.423], [-4.805, 10.029, 3.455], [3.15, 1.805, 3.487], [1.666, 4.625, 3.559], [-1.28, 6.451, 7.814], [-1.54, 10.106, 3.591], [6.344, 1.831, 3.538], [4.781, 4.567, 3.51], [3.192, 7.285, 3.59], [1.566, 10.07, 3.672], [9.526, 1.801, 3.545], [7.907, 4.566, 3.476], [6.346, 7.401, 3.452], [4.815, 10.033, 3.502], [1.559, 0.857, 5.053], [-0.031, 3.761, 5.042], [-4.348, 6.905, 8.863], [-3.197, 9.092, 5.022], [4.712, 0.975, 5.073], [3.219, 3.601, 5.059], [1.972, 6.372, 6.683], [-0.107, 9.397, 6.666], [7.941, 0.96, 5.141], [6.361, 3.676, 5.082], [4.853, 6.425, 5.077], [3.256, 9.137, 5.13], [11.149, 0.881, 5.084], [9.513, 3.694, 5.043], [7.936, 6.444, 5.0], [6.684, 8.747, 7.498], [-1.806, 6.301, 4.539], [-0.039, 9.433, 5.03], [1.197, 9.016, 7.094], [1.864, 6.267, 4.862], [-1.858, 4.873, 7.517], [-6.323, 9.152, 4.563], [6.463, 10.176, 7.569], [-5.212, 6.018, 8.164], [-4.025, 6.71, 10.221], [2.63, 5.186, 7.158], [-0.773, 6.446, 9.428], [-0.614, 10.637, 7.14], [-3.13, 7.256, 8.022], [7.606, 8.384, 8.825], [0.467, 6.173, 6.888], [-1.118, 8.314, 6.865]], "held_atoms": [], "kicked_atoms": [61], "direction_of_the_kick": [0, 0, 1], "moves_of_over_0.2_Å_by_the_end_of_the_trial_at_8.407_eV": {"S 3": [0.0, 0.02, 0.21], "S 6": [0.2, -0.09, -0.4], "S 7": [-0.04, 0.02, 0.33], "Mo 21": [-0.06, -0.02, -0.23], "Mo 22": [0.03, 0.5, 0.72], "Mo 23": [-0.08, 0.05, 0.27], "Mo 27": [-0.04, 0.11, 0.18], "S 34": [1.74, -1.72, 3.65], "S 35": [-0.11, -0.03, 0.18], "S 36": [-0.1, 0.09, 0.18], "S 38": [-0.37, -0.3, 0.3], "S 39": [0.06, 0.22, 0.31], "S 47": [-0.49, 1.37, 1.94], "O 49": [-0.07, 0.09, 0.22], "O 50": [0.06, 0.13, 0.23], "O 51": [-0.09, 0.0, -0.37], "O 52": [-0.76, 1.29, 0.28], "O 54": [-0.41, 0.94, 0.8], "O 55": [4.0, -0.91, 4.76], "O 56": [0.48, -0.98, 3.29], "O 57": [-0.59, -0.4, 0.27], "O 58": [0.55, -0.69, -0.17], "O 59": [0.21, 0.33, 0.1], "O 60": [1.94, 0.78, 1.98], "O 61": [2.31, -3.75, 2.49], "O 62": [-0.3, 0.05, -0.07], "O 63": [0.0, 0.35, 0.5]}}, "run_times": ["r²SCAN relaxation in VASP, 2 runs (64 atoms): 1,356 to 3,691 s each on 16 vCPUs (Intel Xeon).", "single point in VASP (r²SCAN), 7 runs (58 to 64 atoms): 297 to 3,020 s each on 16 vCPUs (AMD EPYC, Intel Xeon).", "single points of a free atom or molecule in VASP, in several spin states (r²SCAN), 4 runs (1 to 6 atoms): 37 to 105 s each on 16 vCPUs (AMD EPYC, Intel Xeon).", "a leg of a r²SCAN trajectory in VASP, 19 runs (64 atoms): 669 to 5,916 s each on 16 vCPUs (AMD EPYC, Intel Xeon).", "single points in VASP (r²SCAN, r²SCAN+rVV10, PBEsol, RPBE), 2 runs (63 to 64 atoms): 519 to 761 s each on 16 vCPUs (AMD EPYC, Intel Xeon).", "single points of a free atom or molecule in VASP, in several spin states (r²SCAN, r²SCAN+rVV10, PBEsol, RPBE) (1 atoms): 45 s on 16 vCPUs (AMD EPYC).", "r²SCAN single point in VASP, with Bader's charges by critic2 (64 atoms): 455 s on 16 vCPUs (Intel Xeon).", "single points in VASP (r²SCAN, HSE06), 2 runs (63 to 64 atoms): 1,651 to 2,138 s each on 16 vCPUs (AMD EPYC).", "single points of a free atom or molecule in VASP, in several spin states (r²SCAN, HSE06) (1 atoms): 55 s on 16 vCPUs (AMD EPYC)."]}